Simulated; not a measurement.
{"material": "amorphous Al₆₁Hf₂₀Zr₁₀Sr₉ oxide", "family": "amorphous high-κ oxides", "design": {"base": "Al", "second": "Zr", "second_percent": 10, "third": "Hf", "third_percent": 20, "fourth": "Sr", "fourth_percent": 9, "nitrogen": 0}, "nominal_atomic_percent": {"Al": 23.42, "Hf": 7.68, "O": 61.61, "Sr": 3.45, "Zr": 3.84}, "method": "The learned potential PET-MAD-S 1.6 cooled 6 melts of about 102 atoms (starting temperature 3200 to 3800 K) at 69 to 83 K/ps, with its pressure corrected to DFT's, to 45% of their starting temperature, and then to 300 K in a few ps. r²SCAN+rVV10 then relaxed each glass's atoms and volume at 0 K. Springs kept the hot anions from pairing. So fast a quench leaves more disorder than a real glass has, and the composition may really crystallise or unmix. VASP then calculated the cells in r²SCAN+rVV10 at one k-point, without spin. A cell counts as relaxed if no force is over 0.15 eV/Å. A learned potential proposes how the ions follow a strain or a field, and directions in which it slides are pinned. That can leave one cell's modulus a fifth too high. The moduli are Voigt's averages, an upper bound. Neighbours are counted within 1.32 times the cation's usual distance to its three nearest anions, and their means are over the cations. The mean bond length averages each kind of bond's median. The formation energy is from the elements' crystals and molecules, whose runs had their own cutoff and k-meshes, with no correction. The electrons' responses are plain r²SCAN's. The spectrum is of independent electrons on a finer mesh, with the empty bands raised by HSE06's shift. Tauc's line is fitted where α is 30,000 to 200,000 per cm, and no gap is given where it ends well below the cells' lowest transitions. The index is at 633 nm, from ε∞ in a finite field, with that spectrum's dispersion.", "check_against_measurements": {"summary": "Against measurements on dense films and bulk glasses of oxides and oxynitrides, this method's mean error, and its root-mean-square error in a change, were: density 1% low and 5% (45 cases); Young's modulus 18% low and 21% (29 cases); index 1% high and 3% (34 cases); dielectric constant κ 3% low and 37% (76 cases); Tauc gap 13% low and 23% (31 cases, and 1 with no value). Over amorphous materials of all sorts, they were 1% high and 2% for 50 bond lengths, and 1% high and 13% for 53 coordination numbers. No formation energy or thermal conductivity was compared.", "properties": {"density": {"bar": "met", "least_change_taken_as_resolved": "12%"}, "Young's modulus": {"bar": "missed, with an error in a change of 21% (23% among films), against a bar of 11% and 64% for predicting no change", "least_change_taken_as_resolved": "26%"}, "refractive index": {"bar": "missed, with an error in a change of 4.1% among films, against a bar of 3.5% and 19% for predicting no change", "least_change_taken_as_resolved": "7%"}, "dielectric constant κ": {"bar": "missed, with an error in a change of 37% (45% among films), against a bar of 15% and 90% for predicting no change", "least_change_taken_as_resolved": "57%"}, "Tauc gap": {"bar": "missed, with an error in a change of 23%, against a bar of 9% and 39% for predicting no change", "least_change_taken_as_resolved": "26%"}, "mean bond length": {"bar": "missed, with an error in a change of 2.7% among films, against a bar of 2% and 22% for predicting no change", "least_change_taken_as_resolved": "4%"}, "mean coordination number": {"bar": "missed, with an error in a change of 13% (15% among films), against a bar of 10% and 69% for predicting no change", "least_change_taken_as_resolved": "17%"}}}, "density_g_per_cm3": {"mean": 5.166, "standard_error": 0.062, "cells": 6}, "youngs_modulus_gpa": {"mean": 142.89, "standard_error": 4.447, "cells": 6}, "refractive_index": {"mean": 1.841, "standard_error": 0.009, "cells": 4}, "static_dielectric_constant": {"mean": 12.289, "standard_error": 0.468, "cells": 4}, "tauc_gap_ev": {"mean": 5.63, "standard_error": 0.018, "cells": 4}, "mean_coordination": {"mean": 5.453, "standard_error": 0.056, "cells": 6}, "mean_bond_length_angstrom": {"mean": 2.022, "standard_error": 0.004, "cells": 6}, "formation_energy_ev_per_atom": {"mean": -3.412, "standard_error": 0.006, "cells": 6}, "reuss_lower_bound_on_youngs_modulus_gpa": 130.957, "neighbours": {"Al": {"O": {"number": 4.618, "median_distance_angstrom": 1.81}}, "Hf": {"O": {"number": 6.468, "median_distance_angstrom": 2.116}}, "O": {"Al": {"number": 1.755, "median_distance_angstrom": 1.81}, "Hf": {"number": 0.802, "median_distance_angstrom": 2.116}, "Sr": {"number": 0.435, "median_distance_angstrom": 2.607}, "Zr": {"number": 0.404, "median_distance_angstrom": 2.131}}, "Sr": {"O": {"number": 7.857, "median_distance_angstrom": 2.607}}, "Zr": {"O": {"number": 6.375, "median_distance_angstrom": 2.131}}}, "spectrum": {"note": "Near and below the gap it includes the defect states that so fast a quench leaves.", "photon_energy_ev": [4.6, 5.1, 5.6, 6.1, 6.6, 7.1, 7.6, 8.1, 8.6], "epsilon_2": [0.0, 0.0, 0.025, 0.178, 0.607, 1.254, 2.118, 2.824, 3.164]}, "notes_on_the_results": {"remarks": ["HSE06's highest filled and lowest empty levels at Γ, which may be a defect's, lie 5.41, 5.02, 5.69, 5.38 eV apart in the cells. It puts the six levels on each side of the gap 1.17 eV further apart, on average, than r²SCAN does.", "Tauc's line is fitted to the cells' mean r²SCAN spectrum of independent electrons, raised by that much, where α is 30,000 to 200,000 cm⁻¹. α first reaches 10,000 cm⁻¹ at 5.85 eV and 100,000 cm⁻¹ at 6.70 eV.", "The cells' own indices are 1.864, 1.845, 1.831, 1.824, and those cells' mean density is 5.122 g/cm³."]}, "run_times": ["melt and quench on the learned potential PET-MAD-S 1.6 (with VASP's single points, to correct its pressure), 6 runs (101 to 104 atoms): 6,960 to 12,617 s each on 4 vCPUs (AMD EPYC).", "r²SCAN+rVV10 relaxation in VASP, 6 runs (101 to 104 atoms): 306 to 499 s each on 16 vCPUs (AMD EPYC, Intel Xeon).", "r²SCAN response to a field in VASP, 4 runs (101 to 104 atoms): 696 to 1,537 s each on 16 vCPUs (AMD EPYC, Intel Xeon).", "r²SCAN+rVV10 force constants in VASP, 4 runs (101 to 104 atoms): 661 to 1,053 s each on 16 vCPUs (AMD EPYC).", "r²SCAN+rVV10 elastic constants in VASP, 6 runs (101 to 104 atoms): 695 to 1,332 s each on 16 vCPUs (AMD EPYC, Intel Xeon).", "HSE06 levels in VASP, 4 runs (101 to 104 atoms): 152 to 328 s each on 16 vCPUs (AMD EPYC, Intel Xeon).", "r²SCAN optical spectrum in VASP, 4 runs (101 to 104 atoms): 467 to 663 s each on 16 vCPUs (AMD EPYC)."]}